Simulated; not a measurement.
{"formula": "Cu2ZnGeS4", "space_group": "I-4", "property": "point defect", "of": {"defect": "Al on Zn's site"}, "method": {"name": "r²SCAN supercell at one k-point, searched from several starting structures in PBEsol, corrected for its size, and set against HSE06's band edges", "program": "VASP 6.6.1, with our DFT code for the band edges and the permittivity, and pydefect 0.10.1 for the correction", "known_error": "Twenty donors' levels were 0.15 eV from measured ones on average, but the seven deeper than 0.1 eV were 0.4 off and the worst 1.4; formation energies were 0.5 eV off for Schottky and Frenkel pairs, nearly all in halides, and a like calculation of neutral oxygen vacancies was 0.8 eV off."}, "notes": ["Charges from +1 to −1 were calculated, in a supercell of 48 atoms whose images lie 9.9 Å apart. There, at one mean-value k-point, away from Γ, VASP relaxed eight defect structures with PBEsol, and then, with r²SCAN, the best at each charge that the defect held. A relaxation stops, often at its first step in the second functional, once it is predicted to gain under 4 meV more in the first or 8 meV in the second, and that gain is counted. One that runs out of steps may have up to 50 meV left. The size correction (after Kumagai and Oba) uses a static permittivity of 10.3 to 10.7 by axis.", "Only the nearest neighbours are listed, so longer bonds may be left out.", "The remaining notes are on the crystal's structure and ground state.", "r²SCAN puts Cu's and Ag's filled d levels too high, so such a compound's gap is typically 0.6 to 1.1 eV too narrow, and can close."], "caution": "Some of these results are doubtful; see the notes after them.", "values": {"host_band_gap_eV": 1.9, "stable_charges": null, "transition_levels": [{"charges": "+1/0", "above_valence_band_eV": null, "below_conduction_band_eV": null}], "formation_energy_with_fermi_level_at_valence_band_top_eV": {"+1": -0.42, "0": null}, "formation_energy_with_fermi_level_in_mid_gap_eV": 0.53, "growth_for_these_energies": {"favours_the_defect": "most", "chemical_potentials_from_elements_at_0_K_eV": {"Al": -2.33, "Zn": -1.41}, "in_equilibrium_with": ["elemental Ge", "solid GeS₂ from the Materials Project", "solid Cu₅Ge₂S₇ (structure by analogy)", "solid CuAlS₂ from the Materials Project"]}}, "structure": {"cell": {"a": 5.308, "c": 10.526}, "sites": [["Cu", "2a", 0, 0, 0], ["Cu", "2c", 0, 0.5, 0.25], ["Zn", "2b", 0, 0, 0.5], ["Ge", "2d", 0, 0.5, 0.75], ["S", "8g", 0.2423, 0.2501, 0.8729]], "relaxed_in": "r²SCAN", "starting_structure": "a calculated one from the Materials Cloud three-dimensional crystals database, as copied in the data set Massive Atomic Diversity"}, "ground_state": {"method": "r²SCAN", "program": "our DFT code", "energy_above_hull_meV_per_atom": 0, "magnetic_order": "none"}, "notes_on_the_results": {"notes": ["Aligned by the mean electrostatic potential, HSE06's valence-band top lies 0.68 eV below r²SCAN's, and its conduction-band bottom 0.18 eV above r²SCAN's, whose gap is 1.04 eV with the supercell's settings. Unless it is said below, a deep level stays put while those edges move, so its depth changes by that edge's shift.", "The level (+1/0) isn't settled: at a charge of 0, the search for a trapped electron found only one that has at most a quarter of its orbital on any one atom, and whose depth this method can't give.", "At a charge of +1, it has 4 S at 2.27 Å, where Zn had 4 S at 2.33 Å. At a charge of −1, it has 4 S at 2.15 to 2.29 Å, where Zn had 4 S at 2.33 Å.", "These further numbers aren't settled. At a charge of 0 the search for a trapped electron found one that is bound by 0.29 eV, but only 22% of it lies on its leading atom. The distortion that traps the electron costs 0.37 eV, so that its light would peak at 1.24 eV.", "At a charge of −1, but for the move of the conduction-band bottom to HSE06's, electrons are bound hardly more deeply than in the perfect crystal, if at all, and may lie on the host. So that charge isn't counted. Whether a charge more negative than 0 is stable isn't known, since that turns on an energy that this method can't give.", "These numbers aren't settled, and are only for information. The charges that came out stable are +1 and −1. With the Fermi level at the valence-band top, the formation energy came out at 1.46 eV or less at a charge of 0 and 3.05 eV at −1. A bound isn't a run's energy, but that of the next charge with a weakly bound carrier added. Counted from the valence-band top, the runs put the level (+1/−1) at 1.73 eV.", "With the Fermi level less than 0.42 eV above the valence-band top its energy is below zero, so it would form until it had pushed the Fermi level back."]}, "run_times": {"this_property": ["Our DFT code, r²SCAN single point (8 atoms, 75 k-points): 6 s on 4 vCPUs (AMD EPYC).", "Our DFT code, HSE06 single point with band energies (8 atoms, 5×5×5 k-mesh, bands at 1 k-point): 59 s on 16 vCPUs (AMD EPYC).", "Our DFT code, r²SCAN single point with band energies (8 atoms, 128 k-points, bands at 4 k-points): 8 s on 4 vCPUs (AMD EPYC).", "Our DFT code, r²SCAN DFPT Γ-point phonons, permittivity and Born charges with their ground state (8 atoms, 144 k-points, 9×9×9 k-mesh for the density and further k-points of its own for the field's response): 57 s on 16 vCPUs (AMD EPYC).", "pydefect, finite-size charge corrections, 10 runs: 2 to 3 s each on 4 vCPUs (AMD EPYC), summing to 23 s.", "Its runs, timed or not, include those on the perfect crystal, and any on an element, but not those behind its hull of competing phases."]}}